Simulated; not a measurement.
{"step": "SiH3I* → SiH2I* + H*", "face": "Ti₅Si₃(0001)", "about": "Part of a network of reactions for the thermal atomic layer deposition of Ti5Si3 on itself. The slab was cut from the crystal at rev-vdW-DF2's lattice (a = 7.444, c = 5.105 Å), and is 7.7 Å thick, with its lowest 53% of atoms held and Si and Ti outermost. In rev-vdW-DF2 it had the lowest surface energy of 13 endings of 3 low-index faces that aren't polar, each in its smallest cell, at chemical potentials midway between those of the film's equilibria with its two neighbouring solids. It's a magnet in rev-vdW-DF2, with up to 0.3 μB on an atom, and the learned potentials that proposed its structures take no spin. In rev-vdW-DF2's tests of this slab with Cl, CO and an adatom, a finer k-mesh than the energies' moved an energy of adsorption by up to 0.005 eV (0.2%), and more held layers by 0.08 eV (3.8%), where the percentages are of those energies' mean size. The moments lie in the slab's held underside, and the calculated crystal has none. They vary by a few μB a cell with the method and the k-mesh, at little cost in energy. r²SCAN+rVV10 would make the clean slab a stronger magnet, and 10 meV an atom lower than without spin, but that state isn't used.", "method": "Plane-wave PAW DFT in our DFT code. rev-vdW-DF2 made the structures and vibrations, from starts that learned potentials proposed, and r²SCAN+rVV10, optB88-vdW and RPBE are single points on those structures. optB88-vdW is close kin to rev-vdW-DF2, so their agreement shows little, and RPBE has no dispersion, so it binds large fragments too weakly. A star marks what is adsorbed. Each fragment is alone in its cell on a clean face, where a film that grows is crowded and rough. Energies are electronic, with no zero-point energy unless they say so. The slab is Ti54Si36, with its lowest 48 atoms held, in a cell of 1.44 nm² by 25 Å, with a dipole correction. Its k-mesh is 2×2 shifted for structures and 3×3 shifted for energies, which are extrapolated from a Gaussian smearing of 0.2 eV. Each energy had a search for lower electronic states. rev-vdW-DF2's also tested for a magnet, and the other methods have spin only where it found one. Wavenumbers are with the slab held still, so by the reduced mass the stretch of a bond to one of its atoms is too low, by up to about half where that atom is much the lighter. Reactants and products are each at their lowest found, and apart, from runs that aren't among those timed here. For a metal complex that any cycle doses, a whole silane, H2, O2, O3 and N2O, that is only among the forms in which it lands from the gas. Free molecules and solids were relaxed in rev-vdW-DF2 too, in cells and meshes of their own, and each method has one cutoff for them and the slab. Atoms count as bonded within 1.22 times the sum of their covalent radii plus 0.1 Å, and hollows of different stacking aren't told apart.", "search": "The learned potential PET-MAD began 18 scans and 40 guesses with the bonds half made, and refined the lowest, which it also tried at 24 other places. Another learned potential climbed from 32 copies of the lowest tops. DFT tried 2 of the lowest paths, and a lower one may exist. Moves between sites and conformers are taken to be faster than the step. One calculator jumped between all these structures, which is the likely cause of any warning on its trajectory's energy.", "known_errors": ["Against 15 barriers of small molecules on Ru, Rh, Ir and NiAl, derived from measurements (three are those of functionals that match molecular beams, one of them RPBE), the mean absolute error was 0.41 eV (46% of the mean size) in rev-vdW-DF2, 0.50 (55%) in r²SCAN+rVV10, 0.35 (39%) in optB88-vdW and 0.16 (18%) in RPBE. On average rev-vdW-DF2 put the 7 from the gas 0.56 eV (77%) too low, the 5 splittings on the surface 0.29 eV (31%) too low and the 3 recombinations 0.28 eV (22%) too high. In rev-vdW-DF2, 29 differences between them of over 0.2 eV (0.87 on average) were 58% off, and 86% had the right sign. So rev-vdW-DF2 missed our pass mark (0.2 eV and 25%, with differences under 50% off and 85% right in sign). RPBE met it. Trends between faces are barely tested. No measured case had a halogen, a precursor or a large ligand, or was on Mo or a silicide.", "A random 162 steps were searched again on PET-MAD alone, about three times as hard and from another seed. In rev-vdW-DF2 its top was over 0.1 eV lower (about 14% of a typical barrier) in 24, and that much higher in 11. Only 10 of the lower ones were converged saddles that lead to the products, and those were at most 0.5 eV lower.", "As a test of the program alone, VASP made r²SCAN+rVV10 single points on the same structures for 1099 steps of smaller fragments without spin. Its barriers differed from our DFT code's by a mean 0.004 eV (0.6% of their mean size), and by at most 0.03."], "outcome": "The top is a saddle that was converged on DFT's forces, with a negative curvature along its mode. DFT relaxations from its two sides gave the structures before and after it. Those could stop at 0.05 eV/Å, so either may be a shelf and no true minimum.", "top_above_the_reactants_eV": {"rev-vdW-DF2": 0.37, "r²SCAN+rVV10": 0.4, "optB88-vdW": 0.41, "RPBE": 0.41, "range": "0.04 eV, 10% of their mean size (0.04 eV without RPBE)"}, "top_above_the_free_molecule_eV": {"rev-vdW-DF2": -2.5, "r²SCAN+rVV10": -2.6, "optB88-vdW": -2.38, "RPBE": -1.45, "range": "1.15 eV, 52% of their mean size (0.22 eV without RPBE)", "signs": "agree"}, "rates": {"about": "By transition-state theory, at kT/h over the highest in free energy of the top and the two sides, with no tunnelling, diffusion or count of equivalent paths. Where two fragments meet, a constant is per site, and is to be multiplied by both coverages. The adsorbate's atoms vibrate harmonically on a rigid slab, with imaginary modes and those under 50 cm⁻¹ raised to that, which understates the entropy of what is loosely bound.", "°C": [200, 300, 400], "forward": {"rev-vdW-DF2_zero_point_change_to_the_top_eV": -0.09, "rev-vdW-DF2_prefactor_over_the_top_at_300_°C_per_s": "1.1e+13", "log10_rate_constant_per_s": {"rev-vdW-DF2": [9.9, 10.5, 11.0], "r²SCAN+rVV10": [9.7, 10.3, 10.8], "optB88-vdW": [9.5, 10.2, 10.7], "RPBE": [9.5, 10.2, 10.7], "range": [0.4, 0.3, 0.3], "range_without_RPBE": [0.4, 0.3, 0.3]}}, "backward": {"rev-vdW-DF2_zero_point_change_to_the_top_eV": -0.06, "rev-vdW-DF2_prefactor_over_the_top_at_300_°C_per_s": "2.0e+13", "log10_rate_constant_per_s": {"rev-vdW-DF2": [-1.9, 0.8, 2.7], "r²SCAN+rVV10": [-3.0, -0.1, 1.9], "optB88-vdW": [-1.8, 0.9, 2.8], "RPBE": [-1.2, 1.4, 3.3], "range": [1.8, 1.5, 1.4], "range_without_RPBE": [1.2, 1.0, 0.9]}}, "from_the_gas": {"about": "Of an ideal gas that is trapped at every collision, and then either leaves or takes this step, on 15 sites a nm².", "collisions_per_site_and_s_at_10_Pa": [6400.0, 5800.0, 5400.0], "log10_chance_per_collision": {"rev-vdW-DF2": [0.0, 0.0, 0.0], "r²SCAN+rVV10": [0.0, 0.0, 0.0], "optB88-vdW": [0.0, 0.0, 0.0], "RPBE": [0.0, 0.0, 0.0], "range": [0.0, 0.0, 0.0], "range_without_RPBE": [0.0, 0.0, 0.0]}}}, "in_rev-vdW-DF2": {"apart": {"SiH3I*": "Si to 3 Ti; H to 1 Ti (×2); I to 1 Ti", "H*": "H to 3 Ti", "SiH2I*": "Si to 3 Ti; I to 1 Ti"}, "along_the_path": {"before": {"eV_against_the_top_on_the_structures_mesh": -0.36, "parting_Si1–H2_Å": 1.66, "bonded": "Si to 3 Ti; H to 1 Ti (×2); I to 1 Ti"}, "top": {"eV_against_the_top_on_the_structures_mesh": 0.0, "parting_Si1–H2_Å": 2.11, "bonded": "Si to 3 Ti; H to 1 Si and 1 Ti; H to 1 Ti; I to 1 Ti"}, "after": {"eV_against_the_top_on_the_structures_mesh": -0.12, "parting_Si1–H2_Å": 2.23, "bonded": "Si to 3 Ti; H to 1 Si and 2 Ti; H to 1 Ti; I to 1 Ti"}}, "at_the_top": {"bonds_to_the_slab_Å": {"Si1–Ti(s)": [2.52, 2.54, 2.92], "H2–Si(s)": [1.83], "H2–Ti(s)": [1.85], "H4–Ti(s)": [1.92], "I5–Ti(s)": [2.78]}, "own_bonds_Å": {"Si1–H3": 1.49, "Si1–H4": 1.6, "Si1–I5": 2.81}, "bader_charge_e": -1.2, "bader_charges_e": {"Si1": 0.97, "H2": -0.46, "H3": -0.61, "H4": -0.64, "I5": -0.45}, "work_function_eV": {"clean": 4.54, "with_it": 4.67}, "d_band_centre_of_the_bonded_atoms_when_clean_eV": 0.95, "moment_of_the_cell_μB": {"clean": 2.07, "with_it": 2.6}, "largest_move_of_a_slab_atom_Å": 0.21, "wavenumbers_cm-1": "325i 39 45 104 158 232 289 458 513 554 649 1235 1337 1606 2133"}}, "doubts": ["Some of these results are doubtful; see the notes after them."], "notes_on_the_results": {"doubts": ["SiH3I* has no spin in r²SCAN+rVV10, which would make the slab a stronger magnet. Its energy includes rev-vdW-DF2's change with spin less the clean slab's, of -0.02 eV.", "SiH3I* had the program's warning on its electronic state: unconfirmed state.", "H* has no spin in r²SCAN+rVV10, which would make the slab a stronger magnet. Its energy includes rev-vdW-DF2's change with spin less the clean slab's, of -0.03 eV.", "H* had the program's warning on its electronic state: changed order, unconfirmed state.", "SiH2I* has no spin in r²SCAN+rVV10, which would make the slab a stronger magnet. Its energy includes rev-vdW-DF2's change with spin less the clean slab's, of -0.01 eV.", "SiH2I* had the program's warning on its electronic state: unconfirmed state.", "The top has no spin in r²SCAN+rVV10, which would make the slab a stronger magnet. Its energy includes rev-vdW-DF2's change with spin less the clean slab's, of -0.02 eV.", "The top had the program's warning on its electronic state: unconfirmed state.", "On PET-MAD the molecule broke as it landed in 16 of 40 tries, so it probably also has a faster way to split than this one."]}, "run_times": ["a search for a fragment's poses with the learned potential PET-MAD (95 atoms): 447 s on 16 vCPUs (AMD EPYC).", "a search for a step's saddles with the learned potential PET-MAD (95 atoms): 920 s on 16 vCPUs (AMD EPYC).", "rev-vdW-DF2 search for a saddle and its ends in our DFT code, with the learned potential PET-MAD choosing the steps (95 atoms): 1,579 s on 16 vCPUs (AMD EPYC).", "rev-vdW-DF2 relaxation of a slab in our DFT code (90 atoms): 360 s on 16 vCPUs (AMD EPYC).", "rev-vdW-DF2 single point on a slab in our DFT code, with a search for lower electronic states, 5 runs (90 to 95 atoms): 38 to 9,352 s each on 16 vCPUs (AMD EPYC, Intel Xeon).", "r²SCAN+rVV10 single point on a slab in our DFT code, with a search for lower electronic states, 2 runs (90 to 95 atoms): 334 to 868 s each on 16 vCPUs (Intel Xeon).", "optB88-vdW single point on a slab in our DFT code, with a search for lower electronic states, 2 runs (90 to 95 atoms): 889 to 1,338 s each on 16 vCPUs (AMD EPYC).", "RPBE single point on a slab in our DFT code, with a search for lower electronic states, 2 runs (90 to 95 atoms): 873 to 1,175 s each on 16 vCPUs (AMD EPYC).", "searches for saddles and their ends with a learned potential, and not DFT (95 atoms): 26 s on one shared H100.", "rev-vdW-DF2 force constants of an adsorbate by finite differences in our DFT code (95 atoms): 2,056 s on 16 vCPUs (Intel Xeon)."]}